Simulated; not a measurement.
{"subject": "A step of wet etching: the Ge–N bond of Ge(OH)₃–NH₂, attacked in water by OH⁻, with 3 further water molecules", "context": "The cluster is a free molecule that stands for one site of the oxidised surface of a nitride of Ge, with no lattice to hold it. The etchant is met in TMAH, KOH and ammonia baths. Clusters and etchants are crossed systematically, so this needn't be a workable etch, and one step's rate isn't a film's etch rate.", "cluster_smiles": "[OH][Ge:1]([OH])([OH])[NH2:2]", "etchant_smiles": "[OH-:3]", "numbered_atoms": "1 is the centre, 2 leaves it, and 3 or an atom like it attacks. Protons on N, O, S and halogens are free to move, so the names are of the starting forms.", "total_charge": -1, "method": {"search": "A learned potential (OrbMol-v2), with a correction for the solvent that we fitted to DFT, searched at random for the complexes, intermediates and saddles, with protons passing directly or by way of the other molecules. It kept only paths on which the named etchant breaks the named bond, though a water may bind the centre too, and which leave the cluster's other bonds whole. So an attack by another of the molecules, on another bond or on a capping group may be faster. Most of that search ran on a quicker network that we taught to copy the potential, which then refined the lowest. All structures are closed shells, so no path by way of radicals, or of the solid's own electrons and holes, was searched.", "structures_and_vibrations": "B3LYP-D4 in PySCF, in a C-PCM continuum of water with SMD's radii (but at least 2 Å for metals), then converged the lowest candidates, followed each saddle downhill to both its ends by relaxations in short steps, and gave the vibrations, by differences of its forces. Its basis is def2-SVP on H to F, and def2-TZVP on heavier atoms without the main groups' f functions, with diffuse functions on N, chalcogens and halogens. Every structure, vibration and energy here is from DFT or beyond. ", "energies": "Final energies are single points by PySCF, in the def2-TZVPD basis with density fitting, in SMD's continuum of water at 25 °C, with SMD18's radii for Br and I and at least 2 Å for each metal. Elements past Kr have def2's scalar-relativistic core potentials, and there is no other relativity, no spin–orbit coupling and no counterpoise correction. The second continuum is C-PCM, with 1.2 times the van der Waals radii (1.32 Å for H, and at least 2.4 Å for metals) and no surface tensions. The values in a vacuum are on the same structures. There most ions with two or more negative charges don't bind their last electrons, which only the basis holds in. CCSD(T) is a composite estimate of its basis limit in a vacuum, with ωB97M-V's solvation energy added: Hartree–Fock in quadruple zeta, MP2's correlation extrapolated from triple and quadruple zeta (both by PySCF), and Psi4's DLPNO-CCSD(T) less its local MP2 in triple zeta, with its normal cut-offs, but for a tight one on pairs and looser ones on triples. The bases are jun-cc-pV(n+d)Z for H, B to F and Al to Cl, cc-pwCVnZ for the d block, and aug-cc-pwCVnZ less its highest diffuse shell for the heavier p block, with core potentials from Cu on. The d block's outer cores and the heavier p block's d shells are correlated, and other cores are frozen. On 14 small reactions of ours, the local approximation was 0.014 eV (0.6% of their mean size) from canonical CCSD(T) on average, and at most 0.04 eV (3%), and bound every complex a little too weakly.", "charges_and_bond_orders": "Charges, Wiberg's bond orders (both in intrinsic atomic orbitals) and frontier levels are ωB97M-V's in SMD. Atoms are numbered by their lines in that point's own structure, and angles are in degrees.", "free_energies": "A free energy adds to each method's energy the zero-point and thermal terms of a rigid rotor and harmonic oscillator, with Grimme's free-rotor entropy for soft modes, at 1 mol/L. Each state is the lowest arrangement that was found for it, with no symmetry number or entropy of conformers, so values are for one bond. Changes of conformer and of hydrogen bonds, the moves of protons away from an intermediate's centre or within the reactants' and products' complexes, and a metal's uptake of water are all taken to be fast.", "barriers_and_rates": "The barrier is the largest rise in free energy along the path, from the separate reactants, their complex, or any intermediate that is reached before that rise's top. B3LYP-D4, with estimated thermal terms, judges which minima off the path are so reached. But where such a minimum seemed deep enough to raise the barrier, and its way in lay within about 30 kJ/mol of that top, ωB97M-V at 25 °C settles it for all methods. Every method's barrier is along the path that is lowest by ωB97M-V, which needn't be its own lowest. Rates are Eyring's, with no tunnelling or recrossing. The continuum is that of pure water at 25 °C at every temperature, which is a rough stand-in for a hot or concentrated bath, and its own entropy is counted in the energy. Bringing molecules together costs a gas's entropy here, so a barrier from the separate reactants probably grows too fast with temperature, by roughly 15 kJ/mol in 100 K, and these rates give no reliable activation energy."}, "known_errors": "These calculations missed their check against measurements, in every method. On 31 measured rates of molecules in water, ωB97M-V's barriers are 13 kJ/mol (17%) off on average, which is over a hundredfold in rate. It orders 49 of 53 clearly different pairs of molecules' rates rightly, but its differences are about as far off as the measured ones are large. Against 19 etch rates of Si, Ge and their compounds, each taken as one site's barrier, it's 27 kJ/mol (30%) off, and orders only 16 of 21 clear pairs rightly, so it doesn't predict selectivities. Its 22 activation energies are 30 kJ/mol (51%) too low on average. No molecule tested an oxidation, fluoride's attack on Si, or any bond of Si or Ge but Si–O, and nothing tested HfO₂, ZrO₂, a low-k film or any III–V compound but AlN. Water's own path also runs in such a bath, so a barrier above water's doesn't mean that this etchant slows the step. In our own tests, three new searches in place of the one, with an earlier and less thorough way of following them up, moved 102 barriers by 4 kJ/mol (6%) on average, 13 of them by over 10, and by at most 26. Converging and vibrating the structures again in a triple-zeta basis on every atom moved 21 smaller cases' barriers by 1.2 kJ/mol (1.4%) on average, and by at most 4. The forces leave out the grid's response. Adding it, on a finer grid, moved 34 structures' free energies by 0.3 kJ/mol on average (0.4% of a typical barrier), and by at most 3.", "separate_reactants": {"about": "The zero of every level is the cluster alone at 1 mol/L, and the etchant together with its waters at 1 mol/L, each in the continuum.", "cluster": {"centre": "Ge2", "centre's_charge": 1.74, "centre's_neighbours": [{"atoms": "Ge2–N1", "group": "NH₂, which leaves", "length_ang": 1.811, "bond_order": 0.89, "charge": -0.99, "hydrogen_bonds_accepted": 0}, {"atoms": "Ge2–O3", "group": "OH", "length_ang": 1.789, "bond_order": 0.74, "charge": -0.89, "hydrogen_bonds_accepted": 0, "angle_from_the_leaving_atom": 114}, {"atoms": "Ge2–O4", "group": "OH", "length_ang": 1.787, "bond_order": 0.76, "charge": -0.88, "hydrogen_bonds_accepted": 0, "angle_from_the_leaving_atom": 105}, {"atoms": "Ge2–O5", "group": "OH", "length_ang": 1.788, "bond_order": 0.75, "charge": -0.88, "hydrogen_bonds_accepted": 0, "angle_from_the_leaving_atom": 112}], "highest_filled_eV": -10.441, "lowest_empty_eV": 0.581}, "etchant_with_its_waters": {"molecules": "OH⁻ + 3 H₂O", "highest_filled_eV": -9.85}}, "mechanism": "associative: the centre takes a new group, and the bond breaks afterwards", "lowest_path_found": [{"point": "the reactants' complex", "molecules": "GeH₄NO₃⁻ + 4 H₂O", "free_energy_at_25_C_kJ_per_mol": {"ωB97M-V": -0.6, "PBE0-D3(BJ)": -3.9, "r²SCAN-D4": -10.0, "LC-ωPBE-D3(BJ)": 5.8, "ωB97M-V in C-PCM": -4.6}, "energy_without_thermal_terms_by_ωB97M-V_kJ_per_mol": -80.7, "centre": "Ge2", "centre's_charge": 1.66, "centre's_neighbours": [{"atoms": "Ge2–N5", "group": "NH₂, which leaves", "length_ang": 1.853, "bond_order": 0.77, "charge": -0.97, "hydrogen_bonds_accepted": 1}, {"atoms": "Ge2–O1", "group": "O", "length_ang": 1.728, "bond_order": 0.99, "charge": -1.04, "hydrogen_bonds_accepted": 2, "angle_from_the_leaving_atom": 113}, {"atoms": "Ge2–O3", "group": "OH", "length_ang": 1.813, "bond_order": 0.71, "charge": -0.9, "hydrogen_bonds_accepted": 0, "angle_from_the_leaving_atom": 107}, {"atoms": "Ge2–O4", "group": "OH", "length_ang": 1.804, "bond_order": 0.72, "charge": -0.93, "hydrogen_bonds_accepted": 0, "angle_from_the_leaving_atom": 106}]}, {"point": "saddle 1", "what": "Between the two ends of its descents, Ge2–O6 forms and H19 moves from O6 to O8.", "unstable_mode_per_cm": "185i", "that_mode_mostly_changes": ["O8–H19", "O6–H19", "Ge2–O6"], "free_energy_at_25_C_kJ_per_mol": {"ωB97M-V": 27.9, "PBE0-D3(BJ)": 26.9, "r²SCAN-D4": 17.6, "LC-ωPBE-D3(BJ)": 33.8, "ωB97M-V in C-PCM": 20.2}, "energy_without_thermal_terms_by_ωB97M-V_kJ_per_mol": -44.0, "centre": "Ge2", "centre's_charge": 1.67, "centre's_neighbours": [{"atoms": "Ge2–N5", "group": "NH₂, which leaves", "length_ang": 1.851, "bond_order": 0.78, "charge": -0.96, "hydrogen_bonds_accepted": 1}, {"atoms": "Ge2–O1", "group": "OH", "length_ang": 1.842, "bond_order": 0.65, "charge": -0.93, "hydrogen_bonds_accepted": 0, "angle_from_the_leaving_atom": 99}, {"atoms": "Ge2–O3", "group": "OH", "length_ang": 1.793, "bond_order": 0.76, "charge": -0.92, "hydrogen_bonds_accepted": 0, "angle_from_the_leaving_atom": 117}, {"atoms": "Ge2–O4", "group": "OH", "length_ang": 1.806, "bond_order": 0.72, "charge": -0.89, "hydrogen_bonds_accepted": 0, "angle_from_the_leaving_atom": 123}, {"atoms": "Ge2–O6", "group": "OH₂", "length_ang": 2.242, "bond_order": 0.28, "charge": -0.79, "hydrogen_bonds_accepted": 0, "angle_from_the_leaving_atom": 87}], "other_changing_bonds": [{"atoms": "O6–H19", "length_ang": 1.097, "bond_order": 0.55}, {"atoms": "O8–H19", "length_ang": 1.359, "bond_order": 0.31}], "other_imaginary_modes_counted_as_real_per_cm": ["10i"]}, {"point": "intermediate 1", "what": "an adduct", "molecules": "GeH₆NO₄⁻ + 3 H₂O", "free_energy_at_25_C_kJ_per_mol": {"ωB97M-V": -7.9, "PBE0-D3(BJ)": -1.6, "r²SCAN-D4": -12.3, "LC-ωPBE-D3(BJ)": 2.1, "ωB97M-V in C-PCM": -11.6}, "energy_without_thermal_terms_by_ωB97M-V_kJ_per_mol": -91.4, "centre": "Ge2", "centre's_charge": 1.66, "centre's_neighbours": [{"atoms": "Ge2–N5", "group": "NH₂, which leaves", "length_ang": 1.862, "bond_order": 0.76, "charge": -0.96, "hydrogen_bonds_accepted": 1}, {"atoms": "Ge2–O1", "group": "OH", "length_ang": 1.919, "bond_order": 0.55, "charge": -0.9, "hydrogen_bonds_accepted": 1, "angle_from_the_leaving_atom": 89}, {"atoms": "Ge2–O3", "group": "OH", "length_ang": 1.835, "bond_order": 0.68, "charge": -0.91, "hydrogen_bonds_accepted": 0, "angle_from_the_leaving_atom": 125}, {"atoms": "Ge2–O4", "group": "OH", "length_ang": 1.848, "bond_order": 0.64, "charge": -0.86, "hydrogen_bonds_accepted": 1, "angle_from_the_leaving_atom": 120}, {"atoms": "Ge2–O8", "group": "OH", "length_ang": 1.898, "bond_order": 0.58, "charge": -0.95, "hydrogen_bonds_accepted": 0, "angle_from_the_leaving_atom": 90}]}, {"point": "saddle 2", "what": "Between the two ends of its descents, H21 moves from O9 to N5.", "unstable_mode_per_cm": "1029i", "that_mode_mostly_changes": ["O9–H21", "N5–H21"], "free_energy_at_25_C_kJ_per_mol": {"ωB97M-V": 14.1, "PBE0-D3(BJ)": 12.0, "r²SCAN-D4": -1.4, "LC-ωPBE-D3(BJ)": 19.7, "ωB97M-V in C-PCM": 7.8}, "energy_without_thermal_terms_by_ωB97M-V_kJ_per_mol": -60.2, "centre": "Ge2", "centre's_charge": 1.68, "centre's_neighbours": [{"atoms": "Ge2–N5", "group": "NH₂, which leaves", "length_ang": 1.963, "bond_order": 0.59, "charge": -0.85, "hydrogen_bonds_accepted": 1}, {"atoms": "Ge2–O1", "group": "OH", "length_ang": 1.834, "bond_order": 0.66, "charge": -0.87, "hydrogen_bonds_accepted": 1, "angle_from_the_leaving_atom": 89}, {"atoms": "Ge2–O3", "group": "OH", "length_ang": 1.899, "bond_order": 0.6, "charge": -0.94, "hydrogen_bonds_accepted": 0, "angle_from_the_leaving_atom": 176}, {"atoms": "Ge2–O4", "group": "OH", "length_ang": 1.837, "bond_order": 0.66, "charge": -0.87, "hydrogen_bonds_accepted": 1, "angle_from_the_leaving_atom": 89}, {"atoms": "Ge2–O8", "group": "OH", "length_ang": 1.832, "bond_order": 0.69, "charge": -0.91, "hydrogen_bonds_accepted": 0, "angle_from_the_leaving_atom": 90}], "other_changing_bonds": [{"atoms": "N5–H21", "length_ang": 1.295, "bond_order": 0.44}, {"atoms": "O9–H21", "length_ang": 1.223, "bond_order": 0.43}]}, {"point": "intermediate 2", "what": "an adduct", "molecules": "GeH₇NO₄ + OH⁻ + 2 H₂O", "free_energy_at_25_C_kJ_per_mol": {"ωB97M-V": -2.1, "PBE0-D3(BJ)": 0.5, "r²SCAN-D4": -15.8, "LC-ωPBE-D3(BJ)": 5.5, "ωB97M-V in C-PCM": -6.1}, "energy_without_thermal_terms_by_ωB97M-V_kJ_per_mol": -86.7, "centre": "Ge2", "centre's_charge": 1.69, "centre's_neighbours": [{"atoms": "Ge2–N5", "group": "NH₃, which leaves", "length_ang": 2.114, "bond_order": 0.4, "charge": -0.75, "hydrogen_bonds_accepted": 0}, {"atoms": "Ge2–O1", "group": "OH", "length_ang": 1.809, "bond_order": 0.72, "charge": -0.93, "hydrogen_bonds_accepted": 0, "angle_from_the_leaving_atom": 84}, {"atoms": "Ge2–O3", "group": "OH", "length_ang": 1.823, "bond_order": 0.69, "charge": -0.91, "hydrogen_bonds_accepted": 0, "angle_from_the_leaving_atom": 82}, {"atoms": "Ge2–O4", "group": "OH", "length_ang": 1.809, "bond_order": 0.72, "charge": -0.93, "hydrogen_bonds_accepted": 0, "angle_from_the_leaving_atom": 84}, {"atoms": "Ge2–O7", "group": "OH", "length_ang": 1.845, "bond_order": 0.67, "charge": -0.96, "hydrogen_bonds_accepted": 0, "angle_from_the_leaving_atom": 174}]}, {"point": "saddle 3", "what": "Between the two ends of its descents, H18 moves from O8 to O7.", "unstable_mode_per_cm": "880i", "that_mode_mostly_changes": ["O7–H18", "O8–H18"], "free_energy_at_25_C_kJ_per_mol": {"ωB97M-V": -1.0, "PBE0-D3(BJ)": -0.8, "r²SCAN-D4": -17.3, "LC-ωPBE-D3(BJ)": 4.3, "ωB97M-V in C-PCM": -4.0}, "energy_without_thermal_terms_by_ωB97M-V_kJ_per_mol": -72.6, "centre": "Ge2", "centre's_charge": 1.67, "centre's_neighbours": [{"atoms": "Ge2–N5", "group": "NH₃, which leaves", "length_ang": 2.117, "bond_order": 0.4, "charge": -0.75, "hydrogen_bonds_accepted": 0}, {"atoms": "Ge2–O1", "group": "OH", "length_ang": 1.878, "bond_order": 0.62, "charge": -0.96, "hydrogen_bonds_accepted": 0, "angle_from_the_leaving_atom": 175}, {"atoms": "Ge2–O3", "group": "OH", "length_ang": 1.826, "bond_order": 0.68, "charge": -0.91, "hydrogen_bonds_accepted": 0, "angle_from_the_leaving_atom": 83}, {"atoms": "Ge2–O4", "group": "OH", "length_ang": 1.824, "bond_order": 0.69, "charge": -0.91, "hydrogen_bonds_accepted": 0, "angle_from_the_leaving_atom": 84}, {"atoms": "Ge2–O8", "group": "OH", "length_ang": 1.773, "bond_order": 0.82, "charge": -0.97, "hydrogen_bonds_accepted": 1, "angle_from_the_leaving_atom": 88}], "other_changing_bonds": [{"atoms": "O7–H18", "length_ang": 1.232, "bond_order": 0.42}, {"atoms": "O8–H18", "length_ang": 1.199, "bond_order": 0.44}]}, {"point": "intermediate 3", "what": "an adduct", "molecules": "GeH₆NO₄⁻ + 3 H₂O", "free_energy_at_25_C_kJ_per_mol": {"ωB97M-V": -15.9, "PBE0-D3(BJ)": -12.4, "r²SCAN-D4": -25.8, "LC-ωPBE-D3(BJ)": -10.7, "ωB97M-V in C-PCM": -16.2}, "energy_without_thermal_terms_by_ωB97M-V_kJ_per_mol": -85.4, "centre": "Ge2", "centre's_charge": 1.66, "centre's_neighbours": [{"atoms": "Ge2–N5", "group": "NH₃, which leaves", "length_ang": 2.139, "bond_order": 0.38, "charge": -0.75, "hydrogen_bonds_accepted": 0}, {"atoms": "Ge2–O1", "group": "O", "length_ang": 1.755, "bond_order": 0.87, "charge": -0.98, "hydrogen_bonds_accepted": 3, "angle_from_the_leaving_atom": 89}, {"atoms": "Ge2–O3", "group": "OH", "length_ang": 1.828, "bond_order": 0.68, "charge": -0.91, "hydrogen_bonds_accepted": 0, "angle_from_the_leaving_atom": 83}, {"atoms": "Ge2–O4", "group": "OH", "length_ang": 1.888, "bond_order": 0.6, "charge": -0.95, "hydrogen_bonds_accepted": 0, "angle_from_the_leaving_atom": 172}, {"atoms": "Ge2–O6", "group": "OH", "length_ang": 1.83, "bond_order": 0.68, "charge": -0.91, "hydrogen_bonds_accepted": 0, "angle_from_the_leaving_atom": 83}]}, {"point": "saddle 4", "what": "Between the two ends of its descents, Ge2–N5 breaks.", "unstable_mode_per_cm": "115i", "that_mode_mostly_changes": ["Ge2–N5"], "free_energy_at_25_C_kJ_per_mol": {"ωB97M-V": -12.1, "PBE0-D3(BJ)": -7.2, "r²SCAN-D4": -19.0, "LC-ωPBE-D3(BJ)": -4.5, "ωB97M-V in C-PCM": -14.4}, "energy_without_thermal_terms_by_ωB97M-V_kJ_per_mol": -75.6, "centre": "Ge2", "centre's_charge": 1.67, "centre's_neighbours": [{"atoms": "Ge2–N5", "group": "NH₃, which leaves", "length_ang": 2.527, "bond_order": 0.21, "charge": -0.81, "hydrogen_bonds_accepted": 0}, {"atoms": "Ge2–O1", "group": "OH", "length_ang": 1.836, "bond_order": 0.66, "charge": -0.93, "hydrogen_bonds_accepted": 0, "angle_from_the_leaving_atom": 174}, {"atoms": "Ge2–O3", "group": "OH", "length_ang": 1.81, "bond_order": 0.71, "charge": -0.9, "hydrogen_bonds_accepted": 0, "angle_from_the_leaving_atom": 82}, {"atoms": "Ge2–O4", "group": "OH", "length_ang": 1.81, "bond_order": 0.71, "charge": -0.89, "hydrogen_bonds_accepted": 0, "angle_from_the_leaving_atom": 82}, {"atoms": "Ge2–O6", "group": "O", "length_ang": 1.739, "bond_order": 0.91, "charge": -0.98, "hydrogen_bonds_accepted": 3, "angle_from_the_leaving_atom": 82}], "other_imaginary_modes_counted_as_real_per_cm": ["27i"]}, {"point": "the products' complex", "molecules": "GeH₃O₄⁻ + NH₃ + 3 H₂O", "free_energy_at_25_C_kJ_per_mol": {"ωB97M-V": -26.3, "PBE0-D3(BJ)": -28.5, "r²SCAN-D4": -37.5, "LC-ωPBE-D3(BJ)": -22.0, "ωB97M-V in C-PCM": -24.8}, "energy_without_thermal_terms_by_ωB97M-V_kJ_per_mol": -94.8, "centre": "Ge2", "centre's_charge": 1.7, "centre's_neighbours": [{"atoms": "Ge2–N5", "group": "NH₃, which leaves", "length_ang": 3.719, "bond_order": 0, "charge": -0.83, "hydrogen_bonds_accepted": 1}, {"atoms": "Ge2–O1", "group": "OH", "length_ang": 1.796, "bond_order": 0.73, "charge": -0.92, "hydrogen_bonds_accepted": 0}, {"atoms": "Ge2–O3", "group": "OH", "length_ang": 1.802, "bond_order": 0.72, "charge": -0.9, "hydrogen_bonds_accepted": 0}, {"atoms": "Ge2–O4", "group": "OH", "length_ang": 1.792, "bond_order": 0.74, "charge": -0.94, "hydrogen_bonds_accepted": 0}, {"atoms": "Ge2–O6", "group": "O", "length_ang": 1.727, "bond_order": 0.98, "charge": -1.04, "hydrogen_bonds_accepted": 2}]}], "barrier": {"at_25_C_kJ_per_mol": {"ωB97M-V": 28.5, "PBE0-D3(BJ)": 30.8, "r²SCAN-D4": 27.6, "LC-ωPBE-D3(BJ)": 33.8, "ωB97M-V in C-PCM": 24.8}, "range_over_the_methods_kJ_per_mol": 9.0, "that_range_as_percent_of_ωB97M-V's_barrier": 32, "by_ωB97M-V_it_runs": "from the reactants' complex to saddle 1", "its_parts_by_ωB97M-V_kJ_per_mol": {"energy_in_a_vacuum": 58.6, "the_continuum": -21.9, "zero_point_energy": -9.4, "thermal_enthalpy": -1.9, "minus_T_times_entropy": 3.1}, "the_same_rise_by_the_structures'_B3LYP-D4_kJ_per_mol": 36.4}, "rates": [{"celsius": 25, "barrier_by_ωB97M-V_kJ_per_mol": 28.5, "log10_of_the_rate_per_second_with_1_mol_per_L_of_etchant": {"ωB97M-V": 7.8, "PBE0-D3(BJ)": 7.4, "r²SCAN-D4": 8.0, "LC-ωPBE-D3(BJ)": 6.9, "ωB97M-V in C-PCM": 8.4}, "log10_of_the_dilute_rate_constant_from_the_separate_reactants_by_ωB97M-V_L_per_mol_s": 7.9}, {"celsius": 80, "barrier_by_ωB97M-V_kJ_per_mol": 39.7, "log10_of_the_rate_per_second_with_1_mol_per_L_of_etchant": {"ωB97M-V": 7.0, "PBE0-D3(BJ)": 7.1, "r²SCAN-D4": 8.5, "LC-ωPBE-D3(BJ)": 6.1, "ωB97M-V in C-PCM": 8.1}}], "net_reaction": {"about": "That bond's reaction with the neutral reagent, between separate molecules in the continuum with no explicit water, each at 1 mol/L but for water, which is pure. Against eight measured equilibria, ωB97M-V's net reactions are 28 kJ/mol (109%) too favourable for the four in which HF replaces a borate's OH, and 6 (47%) off on average for the rest.", "smiles": "O + [NH2][Ge]([OH])([OH])[OH] >> N + [OH][Ge]([OH])([OH])[OH]", "free_energy_at_25_C_kJ_per_mol": {"ωB97M-V": -22.3, "PBE0-D3(BJ)": -21.0, "r²SCAN-D4": -26.4, "LC-ωPBE-D3(BJ)": -20.1, "CCSD(T)": -21.3, "ωB97M-V in C-PCM": -26.4}, "energy_without_thermal_terms_by_ωB97M-V_kJ_per_mol": -13.4}, "other_saddles_or_held_points": {"about": "These are the structures' own B3LYP-D4 energies, with no thermal terms, above the reactants' complex. None is on the paths above.", "list": [{"between": ["intermediate 3", "intermediate 1"], "is_a_saddle": true, "energy_kJ_per_mol": 41.9, "changing_bonds_ang": ["N–H 1.27", "O–H 1.75", "O–H 1.24"]}, {"between": ["the reactants' complex", "intermediate 3"], "is_a_saddle": true, "energy_kJ_per_mol": 58.5, "changing_bonds_ang": ["Ge–O 2.44", "O–H 1.04", "O–H 1.51"]}]}, "starts_in_the_search": 8658, "series": ["M(OH)₃–NH₂, in which what changes is the element M", "Ge(OH)₃–NH₂ with each etchant"], "structures_ang": {"the separate cluster": ["N 1.424 -0.916 0.317", "Ge -0.066 0.058 -0.017", "O 0.230 1.814 -0.179", "O -1.159 -0.282 1.355", "O -0.819 -0.383 -1.578", "H 1.826 -0.744 1.240", "H 2.152 -0.806 -0.391", "H -0.555 2.298 -0.485", "H -1.952 0.279 1.347", "H -1.082 -1.317 -1.610"], "the reactants' complex": ["O 0.717 1.212 0.622", "Ge -0.412 1.367 -0.677", "O -0.704 3.090 -1.163", "O 0.141 0.609 -2.217", "N -2.063 0.611 -0.305", "O -1.222 -1.972 0.471", "O 0.908 -1.950 -1.353", "O 2.727 -0.398 0.066", "O 0.208 -0.607 2.455", "H -2.716 0.709 -1.086", "H 0.126 3.584 -1.247", "H 0.411 -0.324 -2.041", "H -2.503 1.025 0.520", "H -1.636 -1.133 0.134", "H -0.730 -1.649 1.260", "H 1.622 -1.520 -0.825", "H 0.159 -2.041 -0.715", "H 3.004 -0.767 0.917", "H 1.984 0.250 0.289", "H 0.367 0.130 1.781", "H -0.388 -0.226 3.116"], "saddle 1": ["O 3.154 -0.513 0.629", "Ge 1.635 0.443 0.215", "O 1.226 -0.454 -1.283", "O 2.598 1.962 0.048", "N 0.629 0.055 1.719", "O -0.046 1.792 -0.404", "O -0.949 -2.277 1.278", "O -1.301 0.279 -1.852", "O -2.777 -1.536 -0.716", "H 2.966 -1.462 0.675", "H 0.306 -0.257 -1.612", "H 2.001 2.677 -0.222", "H -0.396 -1.467 1.418", "H -0.042 0.778 1.979", "H -0.584 2.171 0.307", "H 1.230 -0.131 2.524", "H -1.604 -2.016 0.590", "H -1.533 0.650 -2.715", "H -0.705 1.202 -1.053", "H -2.259 -0.803 -1.192", "H -3.548 -1.094 -0.332"], "intermediate 1": ["O 1.589 -0.921 1.046", "Ge 0.194 -1.271 -0.225", "O 0.529 -3.067 -0.048", "O -1.069 -0.597 0.944", "N 1.056 -0.136 -1.423", "O -2.380 1.602 0.034", "O 1.547 1.750 1.687", "O -1.187 -1.552 -1.497", "O 0.211 2.444 -0.737", "H 1.511 -1.500 1.818", "H -0.062 -3.555 -0.641", "H -0.628 -0.318 1.761", "H 2.070 -0.145 -1.316", "H 0.825 -0.340 -2.396", "H -2.745 2.056 0.807", "H 1.586 0.777 1.507", "H 1.082 2.106 0.899", "H -1.967 -1.944 -1.079", "H -1.956 0.779 0.395", "H -0.726 2.286 -0.489", "H 0.521 1.546 -1.046"], "saddle 2": ["O 1.625 -0.883 0.621", "Ge 0.062 -1.333 -0.224", "O -0.010 -2.857 0.906", "O -1.595 -0.764 0.328", "N 0.218 0.310 -1.287", "O -2.412 1.884 0.613", "O 2.037 1.706 1.580", "O 0.131 -2.340 -1.753", "O 0.109 2.541 -0.124", "H 1.848 -1.567 1.271", "H -0.780 -3.410 0.708", "H -1.957 -1.379 0.985", "H 1.096 0.281 -1.813", "H -0.524 0.318 -1.992", "H -1.538 2.274 0.350", "H 1.959 0.764 1.311", "H 1.370 2.143 0.989", "H 0.133 -3.283 -1.527", "H -2.229 0.921 0.539", "H 0.288 3.217 -0.793", "H 0.170 1.457 -0.688"], "intermediate 2": ["O 0.357 -1.404 1.100", "Ge -0.348 -1.059 -0.530", "O -1.728 -2.078 -1.147", "O 0.692 -0.154 -1.701", "N 0.792 -2.732 -1.138", "O -0.244 2.427 1.070", "O -1.506 0.299 -0.064", "O -0.065 0.643 2.923", "O 0.520 2.596 -1.388", "H 0.153 -0.687 1.750", "H -2.553 -1.584 -1.022", "H 0.575 0.824 -1.617", "H 0.508 -3.582 -0.644", "H 1.787 -2.587 -0.951", "H 0.691 -2.914 -2.140", "H -1.054 1.083 0.351", "H -0.861 3.135 1.302", "H 0.753 0.802 3.416", "H -0.120 1.402 2.234", "H 0.241 2.593 -0.401", "H 1.411 2.976 -1.404"], "saddle 3": ["O -0.878 -1.840 1.082", "Ge -1.324 -0.071 0.634", "O -2.254 -0.553 -0.861", "O -2.322 0.170 2.142", "N -2.020 1.869 0.150", "O 1.196 1.195 -1.981", "O 1.908 -1.278 0.628", "O 0.328 0.562 0.509", "O 3.071 -0.947 -1.725", "H 0.094 -1.925 1.008", "H -2.156 -1.510 -0.983", "H -2.227 -0.619 2.699", "H -3.041 1.926 0.126", "H -1.673 2.161 -0.767", "H -1.690 2.556 0.832", "H 2.704 -1.096 -0.798", "H 2.470 -1.186 1.411", "H 1.136 -0.319 0.603", "H 0.809 1.029 -1.080", "H 3.977 -0.630 -1.590", "H 1.892 0.506 -2.040"], "intermediate 3": ["O 0.314 -0.637 -0.308", "Ge 0.235 1.086 0.018", "O -0.221 2.284 -1.285", "O 2.071 1.498 -0.129", "N -1.885 0.923 0.245", "O 0.146 1.712 1.735", "O -1.414 -1.605 -2.041", "O -0.712 -2.122 1.617", "O 2.753 -1.432 -0.729", "H 1.786 -1.169 -0.554", "H 0.596 2.628 -1.677", "H 2.560 0.677 -0.308", "H -2.339 1.813 0.469", "H -2.112 0.262 0.992", "H -2.309 0.565 -0.614", "H -2.086 -2.048 -1.502", "H -0.761 -1.224 -1.372", "H -0.398 -1.739 2.449", "H 1.045 1.946 2.014", "H -0.311 -1.536 0.901", "H 3.041 -1.880 0.079"], "saddle 4": ["O -1.013 2.317 1.232", "Ge -0.904 0.558 0.718", "O -2.528 0.538 -0.082", "O -0.927 -0.082 2.412", "N -0.968 -1.904 0.152", "O 0.551 0.505 -0.234", "O 1.569 2.926 -0.295", "O 2.353 -1.322 0.375", "O 0.341 -0.444 -2.693", "H -0.265 2.806 0.846", "H -2.755 -0.348 -0.400", "H -0.979 -1.048 2.426", "H -0.987 -1.982 -0.868", "H -1.701 -2.519 0.515", "H 1.662 -0.618 0.179", "H 1.345 3.304 -1.157", "H 1.217 1.980 -0.325", "H -0.070 -2.290 0.451", "H 2.783 -1.026 1.190", "H 0.407 -0.095 -1.752", "H 0.868 -1.256 -2.689"], "the products' complex": ["O -2.316 -0.456 1.163", "Ge -1.443 -1.031 -0.298", "O -2.682 -2.181 -0.923", "O -0.067 -2.060 0.209", "N 2.080 -0.445 0.740", "O -0.987 0.222 -1.395", "O -0.679 1.493 2.281", "O 1.210 -0.273 -2.793", "O 0.044 2.308 -0.208", "H -1.788 0.241 1.622", "H -2.431 -2.540 -1.789", "H 0.743 -1.489 0.405", "H -0.341 1.499 -0.688", "H 2.250 0.168 -0.060", "H 2.964 -0.919 0.943", "H 1.880 0.163 1.538", "H -1.150 2.217 2.720", "H 0.376 -0.115 -2.253", "H 1.711 -0.923 -2.278", "H 1.001 2.252 -0.346", "H -0.375 1.869 1.412"]}, "run_times": ["search by a learned potential (OrbMol-v2) plus a model of solvation, 2 runs (11 to 21 atoms): 298 to 1,443 s each on 16 vCPUs (AMD EPYC).", "convergence of saddles, with the descents to their ends, by B3LYP-D4 in C-PCM water, in PySCF, 8 runs (21 atoms): 204 to 1,077 s each on 8 vCPUs (AMD EPYC, Intel Xeon).", "relaxation of the lowest candidates by B3LYP-D4 in C-PCM water, in PySCF, 5 runs (21 atoms): 216 to 300 s each on 8 vCPUs (AMD EPYC, Intel Xeon).", "vibrations by B3LYP-D4 in C-PCM water, in PySCF, 9 runs (21 atoms): 346 to 598 s each on 16 vCPUs (AMD EPYC, Intel Xeon).", "search by a learned potential (OrbMol-v2) plus a model of solvation, 4 runs (3 to 10 atoms): 10 to 231 s each on 4 vCPUs (AMD EPYC, Intel Xeon).", "relaxation of the lowest candidates by B3LYP-D4 in C-PCM water, in PySCF, 5 runs (3 to 11 atoms): 17 to 108 s each on 4 vCPUs (AMD EPYC, Intel Xeon).", "vibrations by B3LYP-D4 in C-PCM water, in PySCF, 5 runs (3 to 11 atoms): 7 to 147 s each on 4 vCPUs (AMD EPYC).", "def2-TZVPD single points in PySCF, in four functionals in SMD water, and in ωB97M-V also in C-PCM and a vacuum, 14 runs (3 to 21 atoms): 14 to 618 s each on 4 vCPUs (AMD EPYC, Intel Xeon)."]}